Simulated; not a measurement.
{"formula": "ScAl3", "space_group": "Pm-3m", "property": "the elastic constants, and the bulk, shear and Young's moduli", "method": {"name": "small strains, starting from the crystal as relaxed in revPBE", "program": "our DFT code", "run_in": "revPBE", "as_run": ["Our DFT code strained the relaxed crystal, in revPBE."], "in_general": "The cell is strained slightly along each independent direction, its atoms are relaxed, and the elastic constants are read from the stresses, in the ground state's own method and magnetic order. The moduli are Hill's means for a dense polycrystal at 0 K. They say how a perfect crystal gives at first, and nothing of when it yields or breaks. Our DFT code, VASP or ABINIT gives the forces and stresses, and our own scripts fit the constants to them. Outside our DFT code they also relax the atoms, and they correct VASP's stress for its cutoff."}, "notes": ["Our DFT code strained the relaxed crystal, in revPBE."], "values": {"bulk_modulus_in_GPa": 84, "shear_modulus_in_GPa": 67, "Young's_modulus_in_GPa": 159}, "structure": {"cell": {"a": 4.13}, "sites": [["Sc", "1a", 0, 0, 0], ["Al", "3c", 0, 0.5, 0.5]], "relaxed_in": "revPBE", "starting_structure": "a calculated one from the Materials Project"}, "notes_on_the_results": {"notes": ["Elastic constants in GPa (atoms relaxed under strains of about 2%): C₁₁ = 173, C₁₂ = 38.9, C₄₄ = 67.3.", "A polycrystal, by Hill's mean: bulk modulus 83.7 GPa, shear modulus 67.2 GPa, Young's modulus 159 GPa, Poisson's ratio 0.18."]}, "run_times": {"this_calculation": ["Our DFT code, revPBE relaxation in a fixed cell for the elastic constants, 2 runs (4 atoms, 18×18×18 k-mesh, 1 step): 4 to 5 s each on 16 vCPUs (Intel Xeon)."]}}